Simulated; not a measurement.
{"film": "amorphous Ga–Zn oxide (Ga:Zn = 1:1)", "defect": "one H in an oxygen vacancy", "method": "Plane-wave PAW DFT in VASP 6.6.1, with the potentials In_d, Ga_d_GW, Zn, O and H, at 450 eV, in a periodic amorphous cell of about 72 metal atoms, made self-consistent at the one k-point (¼, ¼, ¼). Each run begins with a rough one in PBEsol, which in a charged cell gives a BRMIX warning, as it starts from neutral atoms. Every run is a single point at a structure that r²SCAN relaxed in our DFT code, in a cell that a learned potential had quenched. A defect's structure is a minimum from a search about one site. It needn't be the lowest there, nor its charge the stable one. The cell has one defect for about 100 O, and a uniform background cancels any charge. Its O are matched to the perfect film's by the least movement, which also names any vacant site, and a distance from the defect is from the nearest of that site and its H. r²SCAN and LAK are meta-GGAs, and HSE06 is a screened hybrid. A shift is a core electron's binding energy, as XPS sees it, less its element's mean in the perfect cell. An initial-state shift has no hole, and is that of the depth of r²SCAN's 1s level, for the metals too. A shift with the hole comes from the cost in total energy of taking an electron from one atom's O 1s, In 3d, Ga 2p or Zn 2p shell and out of the cell, while the valence electrons relax, without spin, and the atoms and the other core electrons are held. That cost less the 1s level's depth is set against its mean over eight O, or two atoms of that metal, drawn at random from the perfect cell, and the difference is added to the initial-state shift. A defect's cell is aligned with the perfect one on the levels of the half of the atoms that lie furthest from the defect. The atoms described are any hydroxyl's O, the nearest metal to any H on metal and, where electrons are trapped, the nearby metal or pair of metals whose spheres gain most s electrons in r²SCAN. Beside an H, those must also match the metals that hold the electrons in our DFT code. If that leaves no O or no metal, the most changed one is added, which is that within 4 Å whose 1s level the defect moves most, up or down. In, Ga and Zn count as bonded to O within 2.65, 2.35 and 2.5 Å, and to H within 2.45, 2.2 and 2.25, and H to O within 1.3.", "film's_making": "The film is modelled by 8 cubic, periodic and stoichiometric cells of 162 atoms, with no surface and no hydrogen of their own. A learned potential cooled each from a melt, at 10 K/ps from 1,900 to 700 K, at no pressure. r²SCAN relaxed the cells to zero pressure, though a cube keeps a shear stress of about 1 GPa, and aged them: it put a vacancy (neutral, and +2) or a proton at each O, or a hydride beside each metal atom, relaxed, undid that and relaxed again, and kept any form that was over 0.04 eV lower with no O–O or metal–metal bond. A wider search can still find lower ones. A sputtered or ALD film isn't made so, and its structure may differ.", "known_errors": "An initial-state shift can have the wrong sign beside a defect: in our first 450 or so defects, r²SCAN's hole added 0.4 to 1.0 eV at a hydroxyl, and took 0.3 to 1.0 eV from a metal with trapped electrons, 0.2 ± 0.1 from a hydride's metal and 0.1 ± 0.2 from an O beside a vacancy. Beside a charged defect that was alone, with no free carriers, the shifts would be roughly 0.2 eV higher for each positive charge and lower for each negative one, which can be 100% of them, and that isn't added. The few drawn atoms leave the zero of the shifts with a hole unsure by about 0.04 eV, or 8% of a shift of 0.5 eV. In five defects' cells, a cutoff of 600 eV or four k-points moved r²SCAN's shifts by at most 0.01 eV, or 2% of their mean size. Between gases, such shifts were within about 5% of those of PySCF with all electrons, though each metal had only two or three gases. No larger cell was tried, and no second code has repeated a film.", "lab_check": "Against hydroxyls' measured O 1s shifts in eight crystalline hydroxides and oxyhydroxides, r²SCAN's were 14% (0.16 eV) off on average, mostly too small, which passes our bar of 25%. LAK's and HSE06's were 12% off. In amorphous InGaZnO₄, ZnGa₂O₄ and ZnAl₂O₄, seven separations of O 1s from a metal's line, less the same in that metal's own oxide, were 92% (0.23 eV) off in r²SCAN, which misses that bar, though the sources themselves scatter by 0.1 to 0.3 eV. The shifts of metal–metal bonds in GaSe and InSe had the right sign and were 33% too small, but are too few for a test. No shift at a vacancy or a hydride was checked.", "series": "XPS shifts: single H atoms in oxygen vacancies in amorphous Ga–Zn oxide (Ga:Zn = 1:1)", "cell": {"name": "cell 5, site 79", "atoms_with_no_defect": "Ga36 Zn36 O90", "side_Å": 12.7, "film's_density_g/cm³": 5.17}, "charge": "−1", "hydrogen_is": "H on metal", "metals_about_the_vacant_site_in_the_perfect_film": "Ga3", "atoms_within_4_Å_of_the_defect_or_described_below,_by_their_numbers_in_this_cell,_xyz_in_Å": "the vacant site: -2.54 2.07 2.04; H 161: 0.00 0.00 0.00; Ga 32: -2.22 1.39 0.93; Ga 15: 0.73 -0.31 -1.31; Ga 30: -3.03 3.40 2.63; Zn 67: -3.64 0.94 2.98; O 144: -0.46 1.46 1.53; O 83: -2.46 -0.61 2.36; O 140: -2.24 2.40 -0.64; O 81: 0.78 -2.17 -1.52; O 137: -3.38 4.61 1.26; O 77: -1.67 4.15 3.69; Ga 10: 0.66 2.68 0.61; O 124: -0.17 0.38 -2.82; O 159: 2.46 0.36 -1.44; O 85: -3.30 0.04 0.03; O 109: -4.27 3.54 4.04; Zn 57: 1.61 -2.66 0.15; O 125: 0.61 2.90 -1.23; Zn 64: 0.17 0.88 3.32; Zn 61: -0.99 2.25 -2.10; O 113: 2.84 -1.34 0.88; Zn 47: -3.65 3.82 -0.50; Zn 41: 3.23 0.54 0.45; O 132: -5.51 0.63 2.72; O 129: 2.40 2.24 0.96; O 145: -0.80 1.44 4.93; O 78: -3.33 0.06 4.71; O 115: 0.13 4.31 1.35; Ga 33: 0.08 4.19 3.18; O 148: 0.26 -3.29 1.42; Ga 22: -3.52 -1.48 1.12; O 76: -4.97 2.40 -0.87; O 142: -2.56 -2.84 0.35; Zn 45: -1.91 -0.27 -3.36; Zn 46: -0.70 -3.04 -2.41; Ga 13: -4.23 0.83 -1.36; O 93: 1.08 2.68 3.63", "about_this_form": ["Its H is bonded as at charge +1, and metals nearby trap the two further electrons. Except in Ga-rich films with no In, such forms nearly always lie over their site's form at +1 in HSE06, even with the Fermi level at the conduction edge."], "atoms": [{"line": "O 1s of atom 144", "is": "the most changed O within 4 Å", "neighbours_(and_how_many_O_each_metal_has)": "Ga at 1.86 Å (3 O), Ga at 1.89 Å (4 O), Zn at 1.99 Å (4 O); H at 2.16 Å", "from_the_defect_Å": 2.16, "in_the_perfect_film": "Ga at 1.88 Å (4 O), Ga at 1.88 Å (4 O), Ga at 1.97 Å (5 O)", "moved_from_there_Å": 1.29, "initial-state_shift_in_r²SCAN_eV": -0.08, "of_which_the_change_from_the_perfect_film_eV": -0.74, "shift_with_the_hole_eV": {"r²SCAN": -0.24, "LAK": -0.28, "HSE06": -0.25}}, {"line": "Ga 2p of atom 15", "is": "the nearest metal to an H on metal", "neighbours": "O at 1.86, 1.87 and 1.89 Å; H at 1.53 Å; nearest metal Zn at 2.90 Å", "from_the_defect_Å": 1.53, "in_the_perfect_film": "O at 1.82, 1.84, 1.86 and 1.88 Å; nearest metal Zn at 3.00 Å", "moved_from_there_Å": 0.53, "s_electrons_gained_in_r²SCAN": 0.09, "initial-state_shift_in_r²SCAN_eV": -0.16, "of_which_the_change_from_the_perfect_film_eV": -0.34, "shift_with_the_hole_eV": {"r²SCAN": -0.33, "LAK": -0.32, "HSE06": -0.36}}], "other_atoms_within_4_Å": {"columns": "the atom (and its neighbours), its distance from the defect in Å, its initial-state shift in r²SCAN, and the change in that from the perfect film, in eV", "rows": ["Ga 32 (3 O, was 4 O) 1.34 0.41 0.18", "Ga 30 (3 O, was 4 O) 1.54 0.07 0.33", "Zn 67 (3 O, was 4 O) 1.84 0.77 0.95", "O 83 (Ga2Zn) 2.70 -0.34 0.19", "O 140 (GaZn2) 2.71 -0.41 -0.10", "O 81 (GaZn3, was GaZn2) 2.76 -0.16 -0.30", "O 137 (Ga2Zn) 2.79 -0.05 -0.14", "O 77 (Ga2Zn) 2.79 -0.25 -0.19", "Ga 10 (4 O, was 5 O) 2.83 -0.21 -0.37", "O 124 (GaZn3) 2.85 0.56 0.10", "O 159 (Ga2Zn) 2.87 -0.19 -0.39", "O 85 (Ga3) 2.96 0.27 -0.11", "O 109 (GaZn3, was GaZn2) 3.03 -0.29 -0.05", "Zn 57 (4 O) 3.11 -0.07 0.03", "O 125 (Ga2Zn) 3.21 0.00 0.14", "Zn 64 (4 O) 3.22 -0.03 -0.05", "Zn 61 (4 O) 3.24 -0.06 0.06", "O 113 (GaZn2) 3.26 -0.43 -0.11", "Zn 47 (4 O) 3.28 -0.40 -0.05", "Zn 41 (4 O) 3.30 -0.64 -0.48", "O 132 (GaZn2) 3.37 -0.46 0.04", "O 129 (GaZn2) 3.42 -0.48 -0.42", "O 145 (GaZn2) 3.44 -0.81 -0.44", "O 78 (Ga2Zn) 3.44 -0.34 -0.03", "O 115 (Ga2Zn) 3.54 -0.20 -0.12", "Ga 33 (4 O) 3.55 -0.21 -0.37", "O 148 (Ga2Zn) 3.60 -0.11 -0.08", "Ga 22 (4 O) 3.80 -0.19 -0.09", "O 76 (GaZn2) 3.81 -0.65 0.09", "O 142 (Ga2Zn) 3.84 -0.08 -0.16", "Zn 45 (4 O) 3.88 -0.01 -0.17", "Zn 46 (4 O, was 3 O) 3.94 -0.24 -0.71", "Ga 13 (4 O) 4.00 -0.17 0.04", "O 93 (GaZn3, was Ga2Zn2) 4.00 -0.30 -0.46"]}, "initial-state_shifts_in_r²SCAN_of_the_cell's_89_O": {"mean_change_from_the_perfect_film_of_the_21_within_4_Å_eV": -0.16, "greatest_eV": {"here": 1.08, "at_the_same_sites_in_the_perfect_film": 1.25}, "number_over_+0.8_eV": {"here": 1, "at_the_same_sites_in_the_perfect_film": 1}}, "rough_addition_to_the_shifts_beside_the_defect_if_it_were_alone,_with_no_background_or_free_carriers,_as_a_point_charge_in_the_film's_calculated_static_permittivity_eV": -0.25, "mean_seconds_for_one_hole_on_16_vCPUs,_with_the_last_two_starting_from_r²SCAN's_orbitals": {"the start in PBEsol": 254, "r²SCAN": 315, "LAK": 315, "HSE06": 2398}, "run_times": ["r²SCAN ground state, with core levels and field gradients, in VASP, 2 runs (162 atoms): 475 to 818 s each on 16 vCPUs (AMD EPYC).", "single points with a core hole in r²SCAN, then LAK, then HSE06, in VASP, 2 runs (162 atoms): 3,141 to 3,429 s each on 16 vCPUs (Intel Xeon).", "LAK ground state, with core levels and field gradients, in VASP (162 atoms): 604 s on 16 vCPUs (AMD EPYC).", "HSE06 ground state, with core levels and field gradients, in VASP (162 atoms): 2,694 s on 16 vCPUs (Intel Xeon)."]}